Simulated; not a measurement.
{"formula": "KAmGeS4", "space_group": "P2_1", "property": "band gap", "method": {"name": "HSE06, without phonons or spin–orbit coupling", "program": "our DFT code", "known_error": "We have no test on such magnets, and in our tests on four magnetic dioxides of actinides HSE06 missed the measured gap by 0.3 eV on average."}, "notes": ["The least direct gap is taken within one spin.", "With americium this gap may depend on the code: in our one test, of its diiodide, VASP's was 0.4 eV narrower than our DFT code's.", "HSE06 with spin–orbit coupling isn't set up here for magnets.", "Spin–orbit coupling, which is left out, splits a partly filled f shell, and may change this gap markedly.", "Coordinates of k are in the reciprocal axes of the conventional cell.", "The remaining notes are on the crystal's structure and ground state.", "Nearly all the compounds of Am from which the hull is built are copies of like elements' compounds, so a missing competing phase is likelier than usual.", "A partly filled 5f shell has several states in r²SCAN, and a calculation can end in one that is up to 0.1 eV per atom above the lowest, with another gap and another ranking of the magnetic orders. In our tests against measurement, r²SCAN bound trivalent americium too weakly, by about 0.8 eV for each Am atom, and tetravalent by 0.4. So it can make americium divalent where it really isn't.", "The ground state's moments on americium are the spins alone, without the orbital moments that spin–orbit coupling brings. In trivalent americium, the usual kind, the orbital moment cancels the spin, so americium may really have no moment.", "r²SCAN puts the filled 5f levels of americium too high and the empty ones too low, so the real gap may be much wider than r²SCAN's.", "The ground state's two gaps alone don't show whether spin–orbit coupling has inverted the bands.", "r²SCAN+rVV10 can choose the wrong magnetic order, or give one to a crystal that really has none."], "caution": "The crystal's structure or ground state is in some doubt; see the notes after the results.", "structure": {"cell": {"a": 6.584, "b": 6.706, "c": 8.494, "beta": 107.61}, "sites": [["K", "2a", 0.2378, 0, 0.4366], ["Am", "2a", 0.2657, 0.0248, 0.9432], ["Ge", "2a", 0.2812, 0.4793, 0.1819], ["S", "2a", 0.0717, 0.4217, 0.9275], ["S", "2a", 0.0825, 0.472, 0.3464], ["S", "2a", 0.4725, 0.7428, 0.7726], ["S", "2a", 0.4771, 0.7522, 0.2091]], "relaxed_in": "r²SCAN+rVV10", "starting_structure": "a guess, made by putting other elements into another crystal's structure, with its cell estimated from like compounds, by learned potentials and a fit to DFT's volumes"}, "values": {"band_gap_eV": 2.01, "gap_type": "indirect, but nearly direct", "valence_top_at": "Γ", "conduction_bottom_at": "zone-boundary point k = (0, 0, 0.5)", "least_direct_gap_eV": 2.02, "least_direct_gap_at": "zone-boundary point k = (0, 0, 0.5)", "band_gap_with_spin_orbit_eV": null}, "ground_state": {"method": "r²SCAN+rVV10", "program": "our DFT code", "energy_above_hull_meV_per_atom": 0, "band_gap_eV": 0.39, "band_gap_with_spin_orbit_eV": 0.26, "magnetic_order": "ferromagnetic", "kind_of_order_is_decided_in_this_method": false}, "notes_on_the_results": {"notes": ["Both edges belong to the majority spin.", "The remaining notes are on the crystal's structure and ground state.", "The magnetic order is undecided, since the lowest states are too close to rank with confidence."]}, "run_times": {"this_property": ["Our DFT code, HSE06 single point with band energies, 2 runs (14 atoms, 24 k-points, bands at 7 k-points, spin-polarised): 5.6 to 6.8 min each on 16 vCPUs.", "Our DFT code, PBEsol+U single point, 2 runs (14 atoms, 12 k-points, spin-polarised): 21 to 42 s each on 4 vCPUs (Intel Xeon).", "Our DFT code, PBEsol+U search for the lowest filling of the orbitals (14 atoms, 12 k-points, spin-polarised, light settings): 1.7 min on 4 vCPUs (Intel Xeon).", "Together these used 3.5 vCPU-hours."]}}